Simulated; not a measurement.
{"material": "amorphous Si₈₀C₂₀ at 2.241 g/cm³", "family": "covalent amorphous films", "design": {"base": "Si", "second": "C", "second_percent": 20, "third": null, "third_percent": 0, "fourth": null, "fourth_percent": 0, "packing": 93}, "nominal_atomic_percent": {"C": 20.0, "Si": 80.0}, "method": "One cell of this glass, which learned potentials quenched from the melt and DFT then relaxed. One cell's values scatter about the glass's. Springs hindered gas molecules from forming while it was hot, and where there is Si they also hinder any O from bonding to C or H. The density is an input. So fast a quench leaves far more dangling bonds than a real film has, and the composition may really crystallise or unmix. VASP then calculated the cells in r²SCAN+rVV10 at one k-point, without spin. A cell counts as relaxed if no force is over 0.15 eV/Å. A learned potential proposes how the ions follow a strain or a field, and directions in which it slides are pinned. That can leave one cell's modulus a fifth too high. The moduli are Voigt's averages, an upper bound. Neighbours are counted within 0.4 Å of the sum of their covalent radii but not across four-membered rings, and their means are over the atoms other than hydrogen. The mean bond length averages each kind of bond's median, and leaves out bonds to hydrogen. The formation energy is from the elements' crystals and molecules, whose runs had their own cutoff and k-meshes, with no correction. The electrons' responses are plain r²SCAN's. The spectrum is of independent electrons on a finer mesh, with the empty bands raised by HSE06's shift. The index is at 633 nm, from ε∞ in a finite field, with that spectrum's dispersion. A defect's absorption can pull a cell's index below √ε∞.", "check_against_measurements": {"summary": "Against measurements on deposited films, at their measured densities, this method's mean error, and its root-mean-square error in a change, were: Young's modulus 15% high and 31% (9 cases, and 4 with no value); index 31% high and 76% (10 cases, and 7 with no value); dielectric constant κ 4% low and 23% (13 cases, and 1 with no value). Over amorphous materials of all sorts, they were 1% high and 2% for 50 bond lengths, and 1% high and 13% for 53 coordination numbers. The index did no better than predicting no change. No formation energy or thermal conductivity was compared.", "properties": {"Young's modulus": {"bar": "missed, with an error in a change of 31%, against a bar of 22% and 143% for predicting no change", "least_change_taken_as_resolved": "37%"}, "dielectric constant κ": {"bar": "missed, with an error in a change of 23%, against a bar of 15% and 40% for predicting no change", "least_change_taken_as_resolved": "27%"}, "mean bond length": {"bar": "missed, with an error in a change of 2.7% among films, against a bar of 2% and 22% for predicting no change", "least_change_taken_as_resolved": "4%"}, "mean coordination number": {"bar": "missed, with an error in a change of 13% (15% among films), against a bar of 10% and 69% for predicting no change", "least_change_taken_as_resolved": "17%"}}, "failed": {"refractive index": "an error in a change of 76%, against a bar of 3.5% and 18% for predicting no change"}}, "atoms_in_the_cell": {"C": 20, "Si": 80}, "density_g_per_cm3": 2.241, "youngs_modulus_gpa": 132.654, "mean_coordination": 3.9, "mean_bond_length_angstrom": 2.214, "formation_energy_ev_per_atom": 0.289, "pressure_gpa": -6.561, "bulk_modulus_gpa": 68.573, "shear_modulus_gpa": 56.325, "hse06_gap_between_levels_at_gamma_ev": 0.406, "failures": ["It gave no response to a field. Its gap in r²SCAN is under 0.25 eV, which is too narrow for a finite field."], "structure_from_the_learned_potential": {"cubic_cell_side_angstrom": 12.26, "positions_angstrom": {"C": [[1.578, 0.82, 0.523], [1.258, 3.396, 2.537], [4.386, 11.444, 4.613], [11.252, 9.472, 9.655], [2.251, 10.507, 11.07], [4.161, 4.585, 1.792], [5.171, 11.689, 10.992], [7.602, 1.08, 12.002], [3.696, 11.209, 8.338], [3.575, 1.501, 2.755], [12.23, 10.096, 0.343], [2.042, 3.757, 11.785], [3.204, 10.713, 1.793], [7.227, 0.775, 4.91], [2.759, 1.171, 10.004], [12.14, 0.104, 10.196], [8.76, 0.88, 2.122], [5.937, 12.043, 1.922], [4.621, 2.112, 12.258], [6.337, 2.733, 2.703]], "Si": [[8.589, 11.899, 0.576], [7.448, 1.767, 10.266], [0.306, 10.529, 10.71], [7.821, 2.937, 7.923], [3.557, 5.963, 7.164], [4.235, 11.912, 2.731], [12.086, 0.863, 11.995], [4.708, 5.456, 3.445], [2.658, 4.048, 8.27], [10.737, 8.698, 4.235], [7.69, 2.614, 5.579], [1.916, 11.147, 0.582], [2.736, 5.011, 10.46], [8.17, 11.467, 5.708], [1.663, 3.784, 4.385], [0.513, 3.011, 7.924], [9.625, 5.058, 2.869], [7.876, 5.255, 8.263], [5.092, 5.315, 10.712], [11.592, 8.183, 0.485], [11.363, 0.69, 5.021], [10.886, 2.782, 0.227], [6.275, 8.597, 8.173], [10.301, 11.777, 6.923], [0.204, 4.334, 11.552], [11.552, 7.721, 10.329], [5.596, 7.464, 2.289], [3.462, 11.656, 10.168], [10.451, 0.187, 9.255], [0.542, 6.075, 0.908], [9.562, 2.343, 9.37], [9.643, 10.406, 10.128], [7.721, 8.708, 2.54], [3.609, 2.194, 4.546], [11.288, 3.996, 9.486], [7.481, 4.032, 1.807], [6.834, 10.46, 1.225], [9.479, 8.262, 6.224], [10.156, 0.008, 2.979], [2.743, 1.94, 11.71], [11.01, 9.572, 7.69], [5.421, 2.963, 10.674], [5.791, 3.492, 4.355], [1.826, 7.275, 10.233], [9.875, 7.529, 2.301], [8.637, 2.244, 0.808], [2.464, 7.923, 7.997], [5.619, 5.513, 0.845], [5.606, 9.906, 11.504], [11.769, 4.121, 1.967], [4.18, 9.527, 7.678], [1.157, 0.913, 9.033], [9.762, 4.156, 5.153], [7.38, 9.802, 9.833], [5.751, 0.589, 0.127], [5.469, 0.411, 5.523], [0.956, 11.994, 3.961], [2.782, 0.037, 5.342], [4.961, 0.287, 7.836], [2.056, 11.557, 7.465], [4.56, 9.635, 5.243], [0.743, 9.569, 4.494], [2.727, 8.31, 3.996], [1.726, 1.477, 2.304], [5.753, 6.293, 8.546], [3.162, 8.863, 11.56], [6.461, 11.998, 9.552], [7.12, 9.288, 6.067], [2.894, 5.977, 4.821], [3.508, 8.885, 1.774], [7.084, 0.976, 2.947], [9.506, 5.971, 6.749], [0.958, 9.475, 6.872], [9.105, 10.33, 3.851], [3.993, 2.174, 8.944], [10.187, 5.998, 9.05], [2.314, 4.496, 1.287], [11.917, 2.99, 5.617], [10.981, 11.424, 0.879], [4.674, 2.734, 1.768]]}}, "structure_relaxed_by_dft": {"cubic_cell_side_angstrom": 12.26, "positions_angstrom": {"C": [[1.581, 0.822, 0.521], [1.236, 3.413, 2.518], [4.406, 11.429, 4.634], [11.299, 9.448, 9.63], [2.248, 10.5, 11.067], [4.148, 4.594, 1.783], [5.19, 11.679, 11.018], [7.595, 1.092, 12.053], [3.719, 11.194, 8.35], [3.577, 1.524, 2.77], [12.195, 10.117, 0.32], [2.035, 3.743, 11.774], [3.197, 10.719, 1.798], [7.233, 0.807, 4.92], [2.778, 1.164, 10.002], [12.146, 0.128, 10.199], [8.763, 0.907, 2.152], [5.927, 12.056, 1.956], [4.617, 2.12, 12.258], [6.334, 2.76, 2.712]], "Si": [[8.583, 11.93, 0.64], [7.466, 1.744, 10.31], [0.317, 10.541, 10.69], [7.723, 2.897, 7.938], [3.544, 5.937, 7.154], [4.226, 11.924, 2.743], [12.082, 0.882, 12.01], [4.673, 5.459, 3.452], [2.662, 4.022, 8.261], [10.749, 8.708, 4.212], [7.709, 2.65, 5.594], [1.909, 11.155, 0.583], [2.739, 4.978, 10.453], [8.181, 11.477, 5.749], [1.636, 3.799, 4.362], [0.526, 3.003, 7.898], [9.603, 5.102, 2.849], [7.864, 5.227, 8.292], [5.092, 5.304, 10.712], [11.594, 8.193, 0.461], [11.396, 0.68, 5.013], [10.886, 2.786, 0.262], [6.289, 8.561, 8.161], [10.325, 11.783, 6.92], [0.185, 4.319, 11.51], [11.549, 7.678, 10.306], [5.596, 7.459, 2.301], [3.479, 11.652, 10.183], [10.465, 0.246, 9.253], [0.515, 6.073, 0.87], [9.522, 2.374, 9.37], [9.658, 10.352, 9.786], [7.709, 8.723, 2.605], [3.562, 2.261, 4.555], [11.289, 3.97, 9.456], [7.488, 4.066, 1.808], [6.842, 10.471, 1.271], [9.494, 8.201, 6.176], [10.144, 0.0, 2.999], [2.743, 1.936, 11.705], [11.006, 9.556, 7.611], [5.441, 2.955, 10.675], [5.783, 3.51, 4.374], [1.806, 7.233, 10.246], [9.872, 7.564, 2.28], [8.632, 2.276, 0.821], [2.454, 7.905, 8.01], [5.615, 5.516, 0.841], [5.618, 9.902, 11.556], [11.746, 4.14, 1.967], [4.189, 9.497, 7.719], [1.173, 0.92, 9.031], [9.769, 4.174, 5.113], [7.361, 9.803, 9.808], [5.747, 0.599, 0.158], [5.582, 0.239, 5.609], [1.016, 12.015, 3.968], [2.844, 0.11, 5.37], [4.998, 0.278, 7.873], [2.085, 11.59, 7.462], [4.519, 9.609, 5.263], [0.74, 9.595, 4.489], [2.692, 8.285, 3.983], [1.732, 1.502, 2.295], [5.754, 6.261, 8.537], [3.143, 8.839, 11.571], [6.483, 11.995, 9.572], [7.14, 9.238, 6.038], [2.846, 5.971, 4.822], [3.525, 8.875, 1.783], [7.073, 1.003, 2.957], [9.458, 5.925, 6.725], [0.993, 9.504, 6.868], [9.102, 10.356, 3.895], [4.026, 2.172, 8.941], [10.141, 5.956, 9.033], [2.307, 4.512, 1.266], [11.92, 2.992, 5.597], [10.957, 11.447, 0.875], [4.671, 2.747, 1.769]]}}, "run_times": ["melt and quenches on learned NEPs in LAMMPS, and an anneal on PET-MAD-S 1.6, 6 runs (100 atoms): 3,184 to 3,440 s each on 4 vCPUs (AMD EPYC).", "r²SCAN+rVV10 relaxation in VASP, 6 runs (100 atoms): 458 to 1,112 s each on 16 vCPUs (AMD EPYC).", "r²SCAN response to a field in VASP, with no result, 3 runs: 56 to 92 s each on 16 vCPUs (AMD EPYC).", "r²SCAN+rVV10 elastic constants in VASP, 6 runs (100 atoms): 576 to 1,524 s each on 16 vCPUs (AMD EPYC, Intel Xeon).", "HSE06 levels in VASP, 4 runs (100 atoms): 108 to 175 s each on 16 vCPUs (AMD EPYC, Intel Xeon).", "r²SCAN optical spectrum in VASP, 4 runs (100 atoms): 333 to 805 s each on 16 vCPUs (AMD EPYC, Intel Xeon).", "r²SCAN response to a field in VASP (100 atoms): 1,235 s on 16 vCPUs (AMD EPYC).", "r²SCAN+rVV10 force constants in VASP (100 atoms): 326 s on 16 vCPUs (AMD EPYC)."]}